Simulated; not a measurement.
{"formula": "BaSrOSe", "space_group": "Pca2_1", "property": "refractive index and optical absorption", "method": {"name": "r²SCAN+rVV10 by independent particles, moved to HSE06's gap, without excitons, local fields, phonons or spin–orbit coupling", "program": "dft", "known_error": "In our tests on 54 crystals with direct gaps over 1.2 eV, it missed the refractive index measured below the gap by 3% on average, while Abbe numbers were about a quarter too high, and absorption near the edge was often only half the measured."}, "notes": ["The onsets share the error of HSE06's gap. In our tests on 150 semiconductors to which it gave 1 to 4 eV, HSE06 missed the measured gap by 0.3 eV on average, and was up to about 1 eV too narrow in ionic ones.", "The remaining notes are on the crystal's structure and ground state.", "The gap in r²SCAN+rVV10 is typically 20 to 30% too narrow, by our tests."], "caution": "Some of these results are doubtful; see the notes after them.", "values": {"refractive_index_at_long_wavelengths": 2.0, "electronic_permittivity": 4.02, "refractive_index_at_589_nm": 2.09, "refractive_index_at_589_nm_by_polarisation": {"along a": 2.08, "along b": 2.1, "along c": 2.09}, "birefringence_at_long_wavelengths": 0.012, "birefringence_at_589_nm": 0.014, "abbe_number": 15, "onset_of_direct_absorption_at_1_per_μm_eV": 3.46, "onset_above_band_gap_eV": 0.28, "onset_of_direct_absorption_at_10_per_μm_eV": 4.01, "direct_absorption_at_589_nm_per_μm": 0, "efficiency_of_an_ideal_solar_cell_0.5_μm_thick_by_direct_absorption_percent": 1.9}, "structure": {"cell": {"a": 6.875, "b": 10.425, "c": 6.65}, "sites": [["Ba", "4a", 0.004, 0.1636, 0], ["Sr", "4a", 0.1058, 0.5745, 0.0966], ["O", "4a", 0.0786, 0.5949, 0.4551], ["Se", "4a", 0.011, 0.156, 0.4944]], "relaxed_in": "r²SCAN+rVV10", "starting_structure": "a calculated one from the Open Quantum Materials Database"}, "ground_state": {"method": "r²SCAN+rVV10", "program": "dft", "energy_above_hull_meV_per_atom": 152, "magnetic_order": "none"}, "notes_on_the_results": {"notes": ["Every transition is moved up by 0.59 eV, which makes the least direct gap 3.17 eV, as in HSE06. That is also its band gap.", "The transition across r²SCAN+rVV10's least direct gap, at Γ, is weak: its Kane energy 2|p|²/m is 0.54 eV, as a mean over polarisations (0.00 along a, 0.00 along b and 1.6 along c). The first transition at that point whose mean Kane energy is 1 eV or more lies 0.36 eV higher.", "Some polarisation reaches 1 per μm at 3.30 eV, and at 3.64 eV all of them do, a spread of 0.34 eV. By axis, it is first reached at 3.33 eV along a, 3.64 eV along b and 3.30 eV along c.", "Up to 10 eV, the mean ε₂, smoothed by 0.1 eV, has peaks of 4.9 at 6.0 eV and 5.0 at 6.7 eV.", "Sunlight (AM1.5G) offers 1.1 mA/cm² above the band gap of 3.17 eV, of which a film 500 nm thick on a mirror, with no reflection at its front, absorbs 0.7. With only the radiative loss of a perfect absorber with that gap, a film's efficiency would be 1.9%.", "Spin–orbit coupling, which is left out, narrows the band gap by 0.10 eV, and may move the onsets by as much."]}, "run_times": {"this_property": ["HSE06 single point with band energies (16 atoms, 24 k-points, bands at 2 k-points): 33 s on 16 vCPUs (AMD EPYC).", "r²SCAN+rVV10 single point with independent-particle optics (16 atoms, 36 k-points, 18-point k-mesh for the optics, 208 bands, k·p interpolation between the k-points): 98 s on 4 vCPUs (Intel Xeon).", "r²SCAN+rVV10 single point with independent-particle optics (16 atoms, 36 k-points, 1 k-point for the optics, 76 empty bands): 71 s on 4 vCPUs (AMD EPYC).", "Together these used 20 vCPU-minutes."]}}